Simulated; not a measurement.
{"formula": "Ba3Sc2MoO9", "space_group": "P-3m1", "property": "Seebeck coefficient against doping and temperature", "of": {"carriers": "holes"}, "method": {"name": "Boltzmann equation at a constant relaxation time, on HSE06's bands with spin–orbit coupling, as our own script fitted them to its levels and r²SCAN's", "program": "The DFT code and BoltzTraP2 26.3.1", "known_error": "In our only tests with gaps over 1 eV in r²SCAN, on three oxides and TiCoSb, whose gaps reach 2.2 eV, it fell short of all 14 measured coefficients, typically by a third."}, "notes": ["BoltzTraP2 interpolated the bands from 99 k-points that symmetry leaves distinct, and misses further points near the edges by about 1 meV.", "Each mass is that of one parabolic band with as many holes and the same conductivity or Seebeck coefficient.", "The values without an axis are for grains of all orientations side by side.", "While one sign of carrier conducts, the coefficient depends on how the relaxation time changes with energy, and not on its length. The second set of values has scattering in proportion to the density of states, which in doped crystals missed measurements by more, nearly always falling short, and sometimes had the wrong sign.", "Doping only moves the Fermi level in the static crystal's bands, which is crude at 10²¹ per cm³. Phonon drag and polarons are left out, and whether the crystal can be so doped or so heated isn't calculated.", "The remaining notes are on the crystal's structure and ground state.", "The gap in r²SCAN is typically 20 to 30% too narrow, by our tests."], "caution": "Some of these results are doubtful; see the notes after them.", "structure": {"cell": {"a": 5.819, "c": 7.14}, "sites": [["Ba", "1a", 0, 0, 0], ["Ba", "2d", "1/3", "2/3", 0.326], ["Sc", "2d", "1/3", "2/3", 0.8433], ["Mo", "1b", 0, 0, 0.5], ["O", "3e", 0.5, 0, 0], ["O", "6i", 0.157, 0.843, 0.6545]], "relaxed_in": "r²SCAN", "starting_structure": "a guess, made by putting other elements into another crystal's structure, and relaxing or resizing it with learned potentials"}, "values": {"net_doping_per_cm3": [1e+18, 1e+19, 1e+20, 1e+21], "seebeck_coefficient_microvolt_per_K": {"300 K": [682, 485, 302, 152], "600 K": [802, 604, 407, 217], "900 K": [844, 645, 447, 251]}, "seebeck_coefficient_with_scattering_by_density_of_states_microvolt_per_K": {"300 K": [524, 327, 150, 67], "600 K": [696, 498, 306, 156], "900 K": [788, 590, 395, 218]}, "seebeck_coefficient_by_axis_microvolt_per_K": {"a": {"300 K": [681, 485, 303, 155], "600 K": [806, 608, 411, 221], "900 K": [846, 648, 450, 254]}, "c": {"300 K": [684, 487, 298, 129], "600 K": [775, 577, 380, 187], "900 K": [821, 623, 425, 230]}}, "conductivity_over_relaxation_time_1e18_per_ohm_m_s": {"300 K": [0.013, 0.13, 1.3, 11], "600 K": [0.01, 0.1, 1.0, 9.8], "900 K": [0.0092, 0.092, 0.92, 8.9]}, "conductivity_over_relaxation_time_by_axis_1e18_per_ohm_m_s": {"a": {"300 K": [0.017, 0.17, 1.6, 14], "600 K": [0.014, 0.14, 1.4, 13], "900 K": [0.012, 0.12, 1.2, 12]}, "c": {"300 K": [0.0057, 0.057, 0.56, 4.8], "600 K": [0.0039, 0.039, 0.39, 3.5], "900 K": [0.0031, 0.031, 0.3, 2.8]}}, "fermi_level_below_the_valence_band_top_eV": {"300 K": [-0.12, -0.06, 0.0, 0.08], "600 K": [-0.33, -0.21, -0.09, 0.04], "900 K": [-0.56, -0.38, -0.2, -0.01]}, "conductivity_mass_in_electron_masses": {"300 K": [2.1, 2.1, 2.2, 2.5], "600 K": [2.7, 2.7, 2.7, 2.9], "900 K": [3.1, 3.1, 3.1, 3.2]}, "seebeck_mass_in_electron_masses": {"300 K": [4.3, 4.4, 4.8, 6.2], "600 K": [5.5, 5.5, 5.5, 5.6], "900 K": [5.0, 5.0, 5.0, 4.9]}, "highest_power_factor_over_relaxation_time_1e10_W_per_m_K2_s": {"300 K": 26, "600 K": 46, "900 K": 56}, "doping_at_that_power_factor_per_cm3": {"300 K": 1e+21, "600 K": 1e+21, "900 K": 1e+21}, "seebeck_coefficient_at_that_power_factor_microvolt_per_K": {"300 K": 152, "600 K": 217, "900 K": 251}, "gap_of_these_bands_eV": 3.15}, "ground_state": {"method": "r²SCAN", "program": "dft", "energy_above_hull_meV_per_atom": 0, "magnetic_order": "none"}, "notes_on_the_results": {"notes": ["The bands are r²SCAN's, corrected by a fit to HSE06's own levels at 36 k-points. Near the edges the fit misses a point that is left out of it by about 2 meV, on average.", "The bands have a gap of 3.15 eV, against a gap of 2.23 eV in r²SCAN with spin–orbit coupling.", "Within 0.3 eV of their top, the valence bands have maxima at A (one valley), at A (one valley, 0.05 eV lower) and at A (one valley, 0.08 eV lower). Valleys with a barrier of under 15 meV between them count as one.", "The highest power factor is sought among the dopings of 10¹⁷ to 10²¹ per cm³ that give the coefficient the carriers' own sign, and leave the Fermi level within 0.5 eV of the gap. At 300, 600 and 900 K it is still rising at one of those limits."]}, "run_times": {"this_property": ["r²SCAN+SOC single point with band energies, 3 runs (15 atoms, 4×4×4 k-mesh): from 10 s (bands at 6 k-points) to 33 s (bands at 104 k-points) on 16 vCPUs (AMD EPYC), summing to 58 s.", "Gaussian-process model of a hybrid's correction to the bands, 3 runs: 1 to 2 s each on 4 vCPUs (AMD EPYC), summing to 5 s.", "HSE06+SOC single point with band energies, 2 runs (15 atoms, 18 k-points, light settings): 2.0 min (bands at 12 k-points) and 2.8 min (bands at 18 k-points) on 16 vCPUs (AMD EPYC).", "BoltzTraP2, band interpolation and Boltzmann transport (15 atoms, 12 bands, 99 irreducible k-points): 6 s on 4 vCPUs (AMD EPYC).", "BoltzTraP2, band interpolation and search for valleys (15 atoms, 12 bands, 99 irreducible k-points): 3 s on 4 vCPUs (AMD EPYC).", "Together these used 93 vCPU-minutes."]}}